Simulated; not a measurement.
{"formula": "Ca3Ni7Al2", "space_group": "R-3m", "property": "optical response and colour of a metal", "method": {"name": "r²SCAN", "program": "dft", "known_error": "In our tests on 21 metals, its reflectance near 633 nm missed the measured one by 4 percentage points in the median, but by 19 to 28 in copper, TiN and AuAl₂, and in an earlier test by 38 in VN."}, "notes": ["The spectrum is that of independent particles, without local fields or spin–orbit coupling. The free electrons' damping isn't calculated, but taken as 0.1 eV. The transitions between bands are smeared by 0.1 eV, and their lifetimes, which would smooth peaks and dips, are left out.", "A reflectance is a flat surface's at normal incidence, and the colour is that of its mirror reflection in daylight. They and ε are means over polarisations. The film is free-standing and has that mean ε, and the sunlight is AM1.5G. The sphere is far smaller than the wavelength, and a value for a range is a mean over photon energy.", "The lowest plasmon is taken as the first energy at which ε₁ rises through zero with an ε₂ under 2, or under 5 if that zero is sharp. The strongest peak of energy loss can lie far higher. Over 8 eV ε₁ often grazes zero, so the plasmon can be many eV wide, and another zero could have counted. Its energy hasn't been tested against measurement."], "values": {"unscreened_plasma_energy_of_free_electrons_eV": 3.02, "least_unscreened_plasma_energy_over_polarisations_eV": 2.52, "polarisation_of_plasmon_and_onset": "along c", "lowest_plasmon_eV": 8.98, "interband_onset_eV": null, "reflectance_percent": {"450 nm": 48, "550 nm": 58, "633 nm": 64, "650 nm": 65}, "permittivity_at_633_nm": {"ε1": -9.2, "ε2": 14}, "interband_ε2": {"0.5 eV": 100, "0.75 eV": 64, "1 eV": 48, "1.25 eV": 30, "1.5 eV": 22, "2 eV": 14, "3 eV": 8.1, "5 eV": 4.7}, "plasmonic_quality_−ε1/ε2_at_633_nm": 0.64, "colour_CIELAB": {"L*": 81, "a*": 0, "b*": 10, "C*": 10}, "sunlight_absorbed_by_an_opaque_piece_percent": 36, "daylight_through_a_10_nm_film_percent": 34, "width_of_hyperbolic_range_eV": 0.0, "absorption_of_a_small_sphere_in_water_um2_per_um3": {"400 to 700 nm": 25, "700 to 1350 nm": 4.5}, "mean_interband_ε2_from_800_to_2500_nm": 50}, "structure": {"cell": {"a": 5.165, "c": 23.369}, "sites": [["Ca", "3a", 0, 0, 0], ["Ca", "6c", 0, 0, 0.1404], ["Ni", "3b", 0, 0, 0.5], ["Ni", "18h", 0.1625, 0.8375, 0.4142], ["Al", "6c", 0, 0, 0.3317]], "relaxed_in": "r²SCAN", "starting_structure": "a calculated one from the Alexandria database"}, "ground_state": {"method": "r²SCAN", "program": "dft", "energy_above_hull_meV_per_atom": 20, "magnetic_order": "none"}, "notes_on_the_results": {"notes": ["The free electrons' plasma energy is 3.02 eV (2.5 across c and 3.8 along c). The plasmon is given for light polarised along c, where the crystal conducts best. With the transitions between bands, the lowest plasmon lies at 8.98 eV, where that polarisation's ε₁ rises through zero and ε₂, with the free electrons' part, is 1.8.", "Up to 8 eV, the mean ε₂ of the transitions between bands has a local peak of 9.8 at 3.9 eV. For light polarised along c, the ε₂ of the transitions between bands is already over 1 at 0.3 eV, the lowest energy that is looked at, so no onset is given. A clear window, in which it stays under 1 just above the plasmon, is looked for only where the plasmon lies under 5 eV.", "At 633 nm, depending on the polarisation, it reflects 62% across c and 69% along c, a contrast of 7 points.", "The absorption of a small sphere of it in water has no strong, clear peak between 0.5 and 5 eV, but rises to 112 μm² per μm³ by 5 eV. The sphere's plasmon needs ε₁ near −3.5 and a small ε₂.", "From 3.26 eV to 3.97 eV, ε₁ is negative for one polarisation and positive for another, and that is the widest of several such stretches. But to count as hyperbolic it has to be larger in size than ε₂ in both, and no such range is 0.05 eV wide. Within that stretch it comes nearest at 3.68 eV, where ε is 2.7 + 8.0i across c and −3.4 + 8.9i along c."]}, "run_times": {"this_property": ["r²SCAN single point with independent-particle optics (12 atoms, 392 k-points, 188 bands, k·p interpolation between the k-points): 2.7 min on 4 vCPUs (AMD EPYC)."]}}